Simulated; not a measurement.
{"formula": "InGeTaO6", "space_group": "P-31c", "property": "Bader charges", "method": {"name": "r²SCAN, with Bader's analysis of the density", "program": "our DFT code", "known_error": "In our tests on over 100 crystals, our DFT code's and VASP's mean charges of an element differed by 0.01 e in the median, and by about 0.3 e at most, in perchlorates, where our DFT code's match a calculation with all the electrons."}, "notes": ["A Bader charge is not an oxidation state: in a salt it's usually smaller, and in an alloy it also counts how the atoms share the space.", "Our own script averages the atoms' charges, and gives any maximum of the density on a bond between two like atoms of a non-metal or metalloid to those atoms.", "The values leave out spin–orbit coupling.", "The remaining notes are on the crystal's structure and ground state.", "In a wide-gap oxide of Ti, V, Nb, Ta, Mo or W, the gap in r²SCAN is typically 0 to 15% below the measured edge of absorption, by our tests."], "values": {"mean_charges_e": {"In": 2.07, "Ge": 2.55, "Ta": 3.03, "O": -1.28}, "mean_basin_volumes_Å3": {"In": 11.8, "Ge": 6.0, "Ta": 8.9, "O": 12.6}}, "structure": {"cell": {"a": 5.074, "c": 9.168}, "sites": [["In", "2b", 0, 0, 0], ["Ge", "2c", "1/3", "2/3", 0.25], ["Ta", "2d", "2/3", "1/3", 0.25], ["O", "12i", 0.0131, 0.3636, 0.1361]], "relaxed_in": "r²SCAN", "starting_structure": "a calculated one from the Alexandria database"}, "ground_state": {"method": "r²SCAN", "program": "our DFT code", "energy_above_hull_meV_per_atom": 75, "magnetic_order": "none"}, "run_times": {"this_property": ["Our DFT code, r²SCAN single point with Bader charges (18 atoms, 256 k-points): 27 s on 4 vCPUs (AMD EPYC)."]}}